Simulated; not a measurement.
{"formula": "Sc3Ga2Al4", "space_group": "C2/m", "property": "orbital make-up of the electronic states", "method": {"name": "r²SCAN, with Löwdin's projections of the states", "program": "our DFT code", "known_error": "In our tests on 61 crystals, our DFT code and VASP agreed within 0.05 eV on a centre and 1 point on a share nine times in ten, but another choice of orbitals often changes a share by 10 to 60% of itself, and typically moves a centre by 0.1 eV, or by 0.3 for an early metal's d and 0.7 for a metal's p."}, "notes": ["Our DFT code projects the states on free atoms' orbitals, made orthogonal by Löwdin's method, and our own script averages over energy, so counts and shares are approximate.", "A shell's centre is the mean energy of the middle 80% of its filled states, over all its element's atoms, and its marks are the means around their 10% and 90% points. Its count includes its share of the bonds, so a formally empty shell has one too.", "Energies are from the Fermi level, and states are counted down to −17 eV. A shell may have gaps between its marks, so its centre is a mean and needn't be a level. Weight in a distant band can pull a mark far out, and the centre too.", "Densities of states are of both spins, and are converged to about 5%, except beside narrow peaks and in dips. Those at the Fermi level are averaged over about 0.1 eV, so beside a steep edge they take in its tail.", "The rest of the states lies in shells that aren't named, such as most elements' outer s, or in no orbital, as between the atoms. Most metals' empty p shells aren't projected on, so their neighbours' counts and shares take in part of that weight.", "The d shell of Sc is wide enough to take in part of the neighbours' states, so its weight in the filled states and at the Fermi level can be too high."], "structure": {"cell": {"a": 9.972, "b": 4.388, "c": 8.258, "beta": 116.9}, "sites": [["Sc", "2a", 0, 0, 0], ["Sc", "4i", 0.3321, 0, 0.3354], ["Ga", "4i", 0.3882, 0, 0.721], ["Al", "4i", 0.0489, 0, 0.3813], ["Al", "4i", 0.2731, 0, 0.9381]], "relaxed_in": "r²SCAN", "starting_structure": "a calculated one from the Alexandria database"}, "values": {"filled_shells": {"Sc 3d": {"electrons_per_atom": 2.0, "centre_eV": -1.8, "lower_mark_eV": -5.5, "upper_mark_eV": -0.3}, "Ga 4s": {"electrons_per_atom": 1.0, "centre_eV": -7.29, "lower_mark_eV": -9.3, "upper_mark_eV": -3.2}, "Ga 4p": {"electrons_per_atom": 2.4, "centre_eV": -3.28, "lower_mark_eV": -6.9, "upper_mark_eV": -0.9}, "Al 3p": {"electrons_per_atom": 2.3, "centre_eV": -3.38, "lower_mark_eV": -7.6, "upper_mark_eV": -0.9}}, "states_at_the_fermi_level_per_eV_per_atom": 0.38, "mean_states_per_eV_per_atom_in_ranges_from_the_fermi_level": {"−1.5 to 0 eV": 0.45, "−0.3 to 0 eV": 0.43, "0 to 0.3 eV": 0.31, "0 to 1.5 eV": 0.46}, "shares_at_the_fermi_level_percent": {"Sc 3d": 59, "Al 3p": 21, "Ga 4p": 12, "Ga 4s": 2, "the rest": 7}, "states_at_the_fermi_level_per_eV_per_atom_of_its_element": {"Sc 3d": 0.66, "Ga 4s": 0.034, "Ga 4p": 0.2, "Al 3p": 0.17}}, "ground_state": {"method": "r²SCAN", "program": "our DFT code", "energy_above_hull_meV_per_atom": 33, "magnetic_order": "none"}, "notes_on_the_results": {"notes": ["Within 1.5 eV of the Fermi level the density of states, per eV and atom and averaged over about 0.1 eV, is highest (0.99) at the upper end of that range. Within 1.5 eV of the Fermi level it is lowest (0.24) at +0.40 eV."]}, "run_times": {"this_property": ["Our DFT code, r²SCAN single point with density of states (9 atoms, 9×9×9 k-mesh, 17×17×17 k-mesh for the density of states): 53 s on 16 vCPUs (AMD EPYC)."]}}